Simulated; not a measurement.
{"title": "Diffusion of Pt through Ti₅Si₃, by Ti vacancies", "series": ["Guests in Ti₅Si₃, on the Ti site", "Pt in silicides, on a metal's site"], "method": "Plane-wave PAW DFT in our DFT code, in a neutral periodic cell of the ideal crystal, of fixed size, at 0 K, with no zero-point energy or spin–orbit coupling. The learned potential PET-OMat-S 1.0 proposed starting structures, and gives none of the values. r²SCAN relaxed them with quicker settings: a 2×2×2 k-mesh, a smearing of 0.2 eV, coarser grids, larger cores for a host's late metals, and plane waves that fade out around 390 eV. r²SCAN's energies are single points at those structures, on a 5×5×5 mesh (interpolated from a coarser one) with that cutoff at 570 eV and a search for lower electronic and magnetic states, and are extrapolated from a smearing of 0.1 eV to none. PBEsol, RPBE and optB86b-vdW gave single points on the coarse mesh, with spin only where r²SCAN has moments and with those structures stretched to each one's own lattice, and take r²SCAN's correction for the mesh.", "search": "The potential found 26 forms and tried 95 paths between them. r²SCAN then made 15 relaxations, screened the saddles that could matter by single points, and made 7 climbing-image elastic bands, from bent starts. No saddle's vibrations were calculated. The search allows one vacancy, within 5.7 Å of the guest, and at most one host atom on a wrong site, so it leaves out clusters of vacancies. This is diffusion through the perfect lattice, while in a real film grain boundaries are often much faster.", "definitions": "The migration barrier is the highest saddle of the lowest path found on which the guest can travel without end, over the defect's lowest form. The pair has to travel as a whole, so the vacancy must also get round the guest, or leave it and come back. A binding energy is positive where the two attract. The activation energies are the highest saddle over the lone guest on its site, with and without the cost of making the vacancy, and hold at low temperature while few guests are paired. But where a vacancy costs less than the binding energy, most guests on these sites are paired in equilibrium, so the one with equilibrium vacancies counts from the pair, and equals the migration barrier. Clusters aren't allowed for. A guest that prefers another sort of site has to pay that difference too. A removed host atom goes to a reservoir at either of two limits. Each is where the host meets that pure element (hexagonal close-packed Ti; diamond-cubic Si) or, if that comes first, where the other element's vacancies cost nothing. Each method has its own limits, which are named as in r²SCAN. These are outer bounds, which ignore antisites, the host's other compounds and any that the guest would form. A relaxation volume is by how much the defect would swell the crystal at a fixed shape (which the bulk modulus also assumes), and directions are on the conventional cell's three axes.", "known_errors": "Against measurements, the main method's activation energies with equilibrium vacancies, taken at a pure element's chemical potential or midway between the two and not at these records' narrower limits, were 51% off on average (2.25 eV, and at worst 101% too high, for Mo in MoSi₂) for 10 cases in TiC, ZrC, NbC, NiAl, MoSi₂, TiSi₂, CoSi₂ and TiN, and 9 were too high. That misses our mark for the values. The other functionals erred alike. The cell's size and the search's limits explain a part. The rest, which wasn't tested, is probably that real samples are off stoichiometry, and diffuse by clusters of defects or along boundaries. So diffusion in a real film may be many decades faster. The barrier wasn't checked apart from the other terms. In tests, a final mesh 1.6 times as dense moved 9 barriers by 0.01 eV on average (0.4% of their size, and 0.03 eV at most), and 21 vacancies' formation energies by 0.03 eV on average (1.4% of their size, and 0.13 eV at most). Cells of twice the size moved 14 barriers by 0.09 eV on average (3.0% of their size, and 0.39 eV at most), and 12 vacancies' formation energies by 0.07 eV on average (2.3% of their size, and 0.29 eV at most). VASP in our DFT code's place moved 7 barriers by 0.01 eV on average (0.3% of their size, and 0.02 eV at most), and 4 vacancies' formation energies by 0.01 eV on average (0.3% of their size, and 0.02 eV at most). The search can miss a lower path or form. Of 53 routes that a test searched again, twice as hard and with other potentials, 4 ended with a saddle or a resting form over 0.1 eV lower, and 2 with one that much higher, by up to 23% of the barrier. Binding energies are less sure in proportion. The denser mesh moved 7 of them by 0.03 eV on average (9% of their size, and 0.06 eV at most), and the larger cells moved 10 by 0.04 eV (10%, and 0.14 eV at most).", "doubts": ["Some of these results are doubtful; see the notes after them."], "host": {"name": "Ti₅Si₃", "structure": "Mn₅Si₃ type", "space_group": "P6_3/mcm (193)", "r²SCAN lattice constants, Å": [7.444, 7.444, 5.113], "r²SCAN bulk modulus, GPa": 148, "supercell": "144 sites, at least 12.89 Å from their images", "formation energy, eV per atom": {"r²SCAN": -0.81, "PBEsol": -0.84, "RPBE": -0.75, "optB86b-vdW": -0.78}, "r²SCAN chemical potentials, in eV from the pure elements'": {"Ti-rich": {"Ti": 0.0, "Si": -2.17}, "Si-rich": {"Ti": -1.3, "Si": 0.0}}}, "values": {"migration barrier, eV": {"r²SCAN": 2.81, "PBEsol": 2.84, "RPBE": 2.66, "optB86b-vdW": 2.74}, "vacancy's formation energy, eV": {"against pure Ti": {"r²SCAN": 2.86, "PBEsol": 3.0, "RPBE": 2.67, "optB86b-vdW": 2.82}, "Ti-rich": {"r²SCAN": 2.86, "PBEsol": 3.0, "RPBE": 2.67, "optB86b-vdW": 2.82}, "Si-rich": {"r²SCAN": 1.56, "PBEsol": 1.66, "RPBE": 1.47, "optB86b-vdW": 1.58}}, "activation energy with equilibrium vacancies, eV": {"Ti-rich": {"r²SCAN": 5.18, "PBEsol": 5.3, "RPBE": 4.85, "optB86b-vdW": 5.04}, "Si-rich": {"r²SCAN": 3.88, "PBEsol": 3.95, "RPBE": 3.65, "optB86b-vdW": 3.8}}, "binding energy of the lowest pair, eV": {"r²SCAN": 0.49, "PBEsol": 0.55, "RPBE": 0.48, "optB86b-vdW": 0.53}, "activation energy at a fixed concentration of vacancies, eV": {"r²SCAN": 2.31, "PBEsol": 2.29, "RPBE": 2.18, "optB86b-vdW": 2.21}, "the path's highest hop that moves the guest": {"in which": "the guest moves 3.04 Å", "its top over the lowest pair, eV": {"r²SCAN": 2.22, "PBEsol": 2.42, "RPBE": 2.0, "optB86b-vdW": 2.24}}, "directions": "That barrier is for travel along [0 0 1] or any equivalent. A vacancy that goes further than 5.7 Å from the guest wasn't tried, and might open more directions at that barrier.", "migration barrier in all three dimensions (an upper bound), eV": {"r²SCAN": 3.06, "PBEsol": 3.1, "RPBE": 2.74, "optB86b-vdW": 2.93}, "agreement": "r²SCAN, PBEsol, RPBE and optB86b-vdW put the migration barrier from 2.66 to 2.84 eV, a spread of 6% of r²SCAN's value."}, "rates": {"about": "Each is log₁₀ of a rate in s⁻¹, as ν exp(−E/kT) with that functional's energy. ν is 4.4 THz, the frequency in a sine-shaped well of the limiting hop's r²SCAN height, length and mass. That leaves out the entropy and the number of equivalent hops, which can add two or more decades, and an error of 0.1 eV is 0.75 decades at 400 °C.", "one pair's passages over the highest saddle": {"100 °C": {"r²SCAN": -25.3, "PBEsol": -25.8, "RPBE": -23.2, "optB86b-vdW": -24.3}, "400 °C": {"r²SCAN": -8.4, "PBEsol": -8.6, "RPBE": -7.3, "optB86b-vdW": -7.9}, "800 °C": {"r²SCAN": -0.5, "PBEsol": -0.7, "RPBE": 0.2, "optB86b-vdW": -0.2}}}, "the lowest form, in r²SCAN": {"form": "The guest is on a site of Ti, 0.18 Å from its centre. Empty site: Ti (2.4 Å from the guest).", "guest's nearest atoms' distances, Å": {"Si": [2.51, 2.51, 2.51, 2.69, 2.69, 2.69], "Ti": [2.69, 3.08, 3.08, 3.08, 3.2, 3.2, 3.2]}, "guest's moment, μB": -0.01, "relaxation volume, Å³": -10.7, "atoms around the guest (x y z from it, Å)": "Si -0.77 2.12 -1.11; Si 2.22 -0.39 -1.11; Si -1.45 -1.73 -1.11; Ti 0.00 0.00 2.69; Si 0.80 2.15 1.41; Si -2.26 -0.39 1.41; Si 1.47 -1.77 1.41; Ti 1.90 2.16 -1.10; Ti 0.92 -2.73 -1.10; Ti -2.83 0.56 -1.10; Ti 2.80 0.53 1.45; Ti -1.86 2.16 1.45; Ti -0.94 -2.69 1.45"}, "the highest saddle, in r²SCAN": {"on a hop in which": "an atom of Ti moves 3.22 Å", "that atom's nearest atoms' distances, Å": {"Si": [2.52, 2.52, 3.17, 3.17], "Ti": [2.67, 2.68, 3.17, 3.17], "Pt": [3.19]}, "guest's nearest atoms' distances, Å": {"Si": [2.58, 2.58, 2.59, 2.59, 2.73, 2.73], "Ti": [2.6, 2.6, 3.11, 3.12, 3.14, 3.15, 3.19]}, "guest's moment, μB": 0.0, "relaxation volume, Å³": -1.1, "atoms around the guest (x y z from it, Å)": "Si -1.49 -1.74 -1.18; Si 0.76 2.16 1.18; Si 1.43 -1.75 1.26; Si 2.23 -0.36 -1.27; Ti -0.03 0.06 2.60; Ti -0.07 0.00 -2.60; Si -2.28 -0.42 1.43; Si -0.77 2.19 -1.44; Ti 0.91 -2.68 -1.29; Ti 2.78 0.56 1.29; Ti -0.96 -2.70 1.30; Ti 1.86 2.18 -1.30; Ti -2.76 1.60 -0.01"}, "path": {"about": "Energies here are r²SCAN's with the quicker settings, over form A, which is the lowest with the final ones. These hops can be repeated without end, and each round advances the guest by 2.56 Å along [0 0 1] on average.", "forms": {"A": {"energy, eV": 0.0, "form": "The guest is on a site of Ti, 0.18 Å from its centre. Empty site: Ti (2.4 Å from the guest)."}, "B": {"energy, eV": 0.23, "form": "The guest is on a site of Ti, 0.1 Å from its centre. Empty site: Ti (3.0 Å from the guest)."}, "C": {"energy, eV": 0.93, "form": "The guest is on a site of Ti, 0.02 Å from its centre. Empty site: Ti (3.1 Å from the guest)."}}, "hops": [{"from": "B", "to": "C", "in which": "the guest moves 3.04 Å", "top, eV": 2.26}, {"from": "C", "to": "C", "in which": "an atom of Ti moves 3.22 Å", "top, eV": 2.91}, {"from": "C", "to": "B", "in which": "the guest moves 3.04 Å", "top, eV": 2.26}, {"from": "B", "to": "B", "in which": "an atom of Ti moves 2.26 Å", "top, eV": 1.8}]}, "notes_on_the_results": {"doubts": ["The search for lower electronic and magnetic states of the lone guest didn't finish, so its energy is from a run without it."]}, "run_times": ["r²SCAN relaxation of the perfect supercell, in our DFT code (144 atoms): 132 s on 16 vCPUs (AMD EPYC).", "r²SCAN single points at the full cutoff, on the fine mesh with a search for lower electronic states, and on the coarse mesh, in our DFT code, 10 runs (143 to 144 atoms): 2,922 to 16,823 s each on 32 vCPUs (AMD EPYC, Intel Xeon).", "single points in PBEsol, RPBE, optB86b-vdW, in our DFT code, 4 runs (143 to 144 atoms): 362 to 11,987 s each on 8 vCPUs (AMD EPYC, Intel Xeon).", "relaxations of a reference crystal or molecule in each functional, in our DFT code, 8 runs (1 to 16 atoms): 11 to 64 s each on 8 vCPUs (AMD EPYC).", "a search for forms and paths with the learned potential PET-OMat-S 1.0, which only proposes structures (143 atoms): 1,110 s on 8 vCPUs (AMD EPYC).", "a stretch of the search for the lowest path, which is many r²SCAN relaxations and elastic bands, in our DFT code, 3 runs (143 atoms): 1,040 to 3,094 s each on 16 vCPUs (AMD EPYC, Intel Xeon).", "a search for single sites' forms with the learned potential PET-OMat-S 1.0, which only proposes structures, 2 runs (143 to 144 atoms): 241 to 348 s each on 4 vCPUs (AMD EPYC).", "r²SCAN relaxations of one site, in our DFT code, 2 runs (143 to 144 atoms): 341 to 1,267 s each on 8 vCPUs (AMD EPYC)."]}